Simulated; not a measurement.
{"formula": "C2H7FeO8P", "space_group": "P2_1/c", "property": "magnetic ordering temperature, exchange couplings and magnons", "method": {"name": "r²SCAN+U+rVV10 (U = 2.5 eV on Fe) fit to collinear orders' energies, with a classical Monte Carlo", "program": "The DFT code and UppASD 6.0.2", "known_error": "On oxides and fluorides with a U it was mostly too low, and came within a quarter of the measured ordering temperature for 7 of 9 in our first test but only 1 of 11 in a second, where it gave 0.1 to 2 times the measured one, and it was far too high for a ferromagnetic iodide."}, "notes": ["These values belong to the calculated collinear order, which may well not be the real one, and another order would have others.", "The couplings are from the energies of collinear orders, with the relaxed crystal held. 14 runs were made, in cells of up to 152 atoms. The k-meshes have 9 to 18 points.", "The Curie–Weiss temperature is much rougher than an ordering temperature, and can have the wrong sign where couplings compete.", "With the same couplings, quantum spins S would have mean-field and Curie–Weiss temperatures (S + 1)/S times as large as these classical ones.", "With a U the couplings and magnons may still be too strong. Classical spins order too low, which can hide that in the temperature.", "The remaining notes are on the crystal's structure and ground state.", "In our tests on oxides, the gap in r²SCAN with a U missed measured ones by 0.5 eV on average, and was about as often too wide as too narrow.", "r²SCAN+U+rVV10 can choose the wrong magnetic order, or give one to a crystal that really has none."], "caution": "Some of these results are doubtful; see the notes after them.", "values": {"neel_temperature_K": null}, "structure": {"cell": {"a": 5.64, "b": 15.359, "c": 7.762, "beta": 108.23}, "sites": [["Fe", "4e", 0.2344, 0.1335, 0.4798], ["H", "4e", 0.0126, 0.7253, 0.7552], ["H", "4e", 0.0389, 0.5693, 0.8283], ["H", "4e", 0.2165, 0.6304, 0.9756], ["H", "4e", 0.2113, 0.6951, 0.497], ["H", "4e", 0.273, 0.072, 0.9967], ["H", "4e", 0.4605, 0.5191, 0.1496], ["H", "4e", 0.4458, 0.5569, 0.714], ["C", "4e", 0.1381, 0.5726, 0.3588], ["C", "4e", 0.2044, 0.6685, 0.3647], ["P", "4e", 0.4856, 0.1818, 0.1658], ["O", "4e", 0.0207, 0.0427, 0.2819], ["O", "4e", 0.028, 0.7138, 0.2195], ["O", "4e", 0.0482, 0.6271, 0.8865], ["O", "4e", 0.2577, 0.5284, 0.4934], ["O", "4e", 0.2837, 0.1383, 0.0027], ["O", "4e", 0.437, 0.2227, 0.6692], ["O", "4e", 0.4556, 0.0441, 0.6605], ["O", "4e", 0.4948, 0.6342, 0.1563]], "relaxed_in": "r²SCAN+U+rVV10 (U = 2.5 eV on Fe)", "starting_structure": "a measured one from the Crystallography Open Database"}, "ground_state": {"method": "r²SCAN+U+rVV10", "program": "dft", "energy_above_hull_meV_per_atom": 92, "magnetic_order": "antiferromagnetic", "kind_of_order_is_decided_in_this_method": false}, "notes_on_the_results": {"notes": ["The fit is too poor for any of the figures below to be given as a value. Such a misfit comes from couplings of more than two spins, from orbitals that are filled differently in different orders, or from longer couplings than could be fitted.", "They are fitted to E = −Σ J e·e over pairs of unit vectors, so a positive J favours parallel spins. There are 7 couplings, out to 8.0 Å, which take in those of longer bonds. Of the couplings, 4 are too small to tell from none, and taken as none. The fit misses the energies by 0.02 meV per spin, where those energies span 0.21 meV per spin. The spins are Fe 4.0 μB, by the orders' net moments.", "The chief couplings in meV, each with the first atom's number of such neighbours and how their spins lie: Fe–Fe −0.03 (1 at 4.94 Å, parallel), +0.02 (1 at 5.03 Å, parallel), −0.08 (2 at 5.28 Å, opposed).", "All of one atom's couplings add up to: Fe +0.16 meV. In such a sum each counts as positive where it favours this order. In the model, parallel spins lie 0.17 meV per spin above this order, with the structure held.", "Cooled in UppASD, the model ends in another collinear order, 0.03 meV per spin below this order. That gain is 24.9% of the cooled state's energy. In that state the Fe–Fe pairs at 4.94 Å that are parallel in this order have a mean cosine of −1.00. The gain is under twice what the fit misses its own energies by, so it doesn't show which state is really lower.", "In a classical Monte Carlo (UppASD) the cooled state orders at 0.44 K, against 0.82 K in mean field. That state isn't the collinear order that was calculated. The Curie–Weiss temperature is −0.66 K for these classical spins.", "The remaining notes are on the crystal's structure and ground state.", "The magnetic order is undecided, since the lowest states are too close to rank with confidence."]}, "run_times": {"this_property": ["r²SCAN+U+rVV10 single point, 14 runs (spin-polarised): from 25 s (76 atoms, 18 k-points) to 63 s (152 atoms, 12 k-points) on 16 vCPUs (AMD EPYC), summing to 11 min.", "UppASD, classical Heisenberg Monte Carlo temperature scan with the model's ground state (4 spins and 8 couplings per cell, supercells of some thousands of spins): 22 s on 16 vCPUs (AMD EPYC).", "Together these used 3.1 vCPU-hours."]}}